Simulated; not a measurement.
{"series": "Dopants on 12.5% of the Al sites of GaAlAs₂ (1.4×10²¹ cm⁻³)", "what_changes": "the dopant", "about": "These values are gathered from the members' own records, and the series may have further members that aren't given here. A pair of members is compared in the methods that have both. The methods disagree on it if two put it in opposite orders, each by more than any stated margin, and it's otherwise too close to tell if one is within that margin. Signs are counted likewise. A percentage is null where the mean size is within the margin. Agreement between methods doesn't show that they're right.", "quantities": [{"quantity": "free electrons for each dopant, with holes negative", "methods_and_checks": ["Plane-wave PAW calculations in VASP 6.6.1 (our patched build) of ordered supercells with the undoped lattice, on r²SCAN's structures (with rVV10 in a layered host), with no spin–orbit coupling. Our own script unfolds their bands onto the host's."], "members": [{"member": "Be", "HSE06": -1.0, "r²SCAN": -1.0, "TASK": -1.0, "LAK": -1.0}, {"member": "C", "note": "In TASK and LAK it has a moment. ", "HSE06": 0.0, "r²SCAN": 0.0, "TASK": 0.0, "LAK": 0.0}, {"member": "Mg", "HSE06": -1.0, "r²SCAN": -1.0, "TASK": -1.0, "LAK": -1.0}, {"member": "Si", "HSE06": 1.0, "r²SCAN": 1.0, "TASK": 1.0, "LAK": 1.0}, {"member": "Zn", "HSE06": -1.0, "r²SCAN": -1.0, "TASK": -1.0, "LAK": -1.0}, {"member": "Cd", "note": "In HSE06, r²SCAN, TASK and LAK it mixes so much with the band that its mass is rough.", "HSE06": -1.0, "r²SCAN": -1.0, "TASK": -1.0, "LAK": -1.0}], "agreement": {"margin": 0.15, "all methods": {"on_each_member's_sign": {"agree": 5, "disagree": 0, "too_close_to_tell": 1}, "on_each_pair's_order": {"agree": 9, "disagree": 0, "too_close_to_tell": 6}}, "r²SCAN against HSE06": {"on_each_member's_sign": {"agree": 5, "disagree": 0, "too_close_to_tell": 1}, "on_each_pair's_order": {"agree": 9, "disagree": 0, "too_close_to_tell": 6}, "mean_difference": 0.0, "mean_absolute_difference_as_percent_of_the_mean_size": 0.0, "mean_absolute_difference_in_changes_between_members_as_percent_of_their_mean_size": 0.0}, "TASK against HSE06": {"on_each_member's_sign": {"agree": 5, "disagree": 0, "too_close_to_tell": 1}, "on_each_pair's_order": {"agree": 9, "disagree": 0, "too_close_to_tell": 6}, "mean_difference": 0.0, "mean_absolute_difference_as_percent_of_the_mean_size": 0.0, "mean_absolute_difference_in_changes_between_members_as_percent_of_their_mean_size": 0.0}, "LAK against HSE06": {"on_each_member's_sign": {"agree": 5, "disagree": 0, "too_close_to_tell": 1}, "on_each_pair's_order": {"agree": 9, "disagree": 0, "too_close_to_tell": 6}, "mean_difference": 0.0, "mean_absolute_difference_as_percent_of_the_mean_size": 0.0, "mean_absolute_difference_in_changes_between_members_as_percent_of_their_mean_size": 0.0}}}, {"quantity": "the change in the gap between the host's band edges, at the undoped lattice, in eV", "methods_and_checks": ["Plane-wave PAW calculations in VASP 6.6.1 (our patched build) of ordered supercells with the undoped lattice, on r²SCAN's structures (with rVV10 in a layered host), with no spin–orbit coupling. Our own script unfolds their bands onto the host's. None of these functionals has the carriers' dynamical screening, which narrows a real doped crystal's gap, and only the hybrid has part of their exchange. The gap's narrowing by carriers missed our check: for Si in β-Ga₂O₃ and Zn in GaAs, HSE06 gave only about 12% of that inferred from measurements, and the meta-GGAs about 5%. For 11 isovalent dopants in tetrahedral hosts and In₂O₃, HSE06's change of gap, with the lattice free, always had the measured sign, and a median error of 0.02 eV, or 18% (15 to 34% in the meta-GGAs). It missed our check on the differences between one host's dopants. The array's shape matters. For 147 dopants in two shapes of cell, scaled to one concentration, r²SCAN's change of gap differed by a median of 0.012 eV (28% of it), and for one in ten by over 0.04 eV, or more than its own size. The edges are the host's own, at Γ and at R, and each is the mean of any states that the dopant splits, at one k-point of the cell. Its own states, a split-off one or another valley may lie further into the gap."], "members": [{"member": "Be", "HSE06": -0.096, "r²SCAN": -0.059, "TASK": -0.065, "LAK": -0.071}, {"member": "C", "note": "In TASK and LAK it has a moment. ", "HSE06": -0.113, "r²SCAN": -0.108, "TASK": -0.148, "LAK": -0.124}, {"member": "Mg", "HSE06": -0.058, "r²SCAN": -0.037, "TASK": -0.034, "LAK": -0.047}, {"member": "Si", "HSE06": -0.025, "r²SCAN": -0.015, "TASK": -0.044, "LAK": -0.026}, {"member": "Zn", "HSE06": -0.102, "r²SCAN": -0.084, "TASK": -0.092, "LAK": -0.1}, {"member": "Cd", "note": "In HSE06, r²SCAN, TASK and LAK it mixes so much with the band that its mass is rough.", "HSE06": -0.136, "r²SCAN": -0.121, "TASK": -0.134, "LAK": -0.147}], "agreement": {"margin": 0.01, "all methods": {"on_each_member's_sign": {"agree": 6, "disagree": 0}, "on_each_pair's_order": {"agree": 12, "disagree": 1, "too_close_to_tell": 2}}, "r²SCAN against HSE06": {"on_each_member's_sign": {"agree": 6, "disagree": 0}, "on_each_pair's_order": {"agree": 14, "disagree": 0, "too_close_to_tell": 1}, "mean_difference": 0.0177, "mean_absolute_difference_as_percent_of_the_mean_size": 20.0, "mean_absolute_difference_in_changes_between_members_as_percent_of_their_mean_size": 27.0}, "TASK against HSE06": {"on_each_member's_sign": {"agree": 6, "disagree": 0}, "on_each_pair's_order": {"agree": 12, "disagree": 1, "too_close_to_tell": 2}, "mean_difference": 0.00217, "mean_absolute_difference_as_percent_of_the_mean_size": 22.8, "mean_absolute_difference_in_changes_between_members_as_percent_of_their_mean_size": 64.3}, "LAK against HSE06": {"on_each_member's_sign": {"agree": 6, "disagree": 0}, "on_each_pair's_order": {"agree": 14, "disagree": 0, "too_close_to_tell": 1}, "mean_difference": 0.0025, "mean_absolute_difference_as_percent_of_the_mean_size": 11.5, "mean_absolute_difference_in_changes_between_members_as_percent_of_their_mean_size": 34.3}}}, {"quantity": "the change in the gap once the lattice is free, in eV", "methods_and_checks": ["Plane-wave PAW calculations in VASP 6.6.1 (our patched build) of ordered supercells with the undoped lattice, on r²SCAN's structures (with rVV10 in a layered host), with no spin–orbit coupling. Our own script unfolds their bands onto the host's. None of these functionals has the carriers' dynamical screening, which narrows a real doped crystal's gap, and only the hybrid has part of their exchange. The gap's narrowing by carriers missed our check: for Si in β-Ga₂O₃ and Zn in GaAs, HSE06 gave only about 12% of that inferred from measurements, and the meta-GGAs about 5%. For 11 isovalent dopants in tetrahedral hosts and In₂O₃, HSE06's change of gap, with the lattice free, always had the measured sign, and a median error of 0.02 eV, or 18% (15 to 34% in the meta-GGAs). It missed our check on the differences between one host's dopants. The array's shape matters. For 147 dopants in two shapes of cell, scaled to one concentration, r²SCAN's change of gap differed by a median of 0.012 eV (28% of it), and for one in ten by over 0.04 eV, or more than its own size. The edges are the host's own, at Γ and at R, and each is the mean of any states that the dopant splits, at one k-point of the cell. Its own states, a split-off one or another valley may lie further into the gap. To that is added the undoped host's change of gap, in r²SCAN, under the strain that would free the doped cell."], "members": [{"member": "Be", "HSE06": -0.043, "r²SCAN": -0.005, "TASK": -0.012, "LAK": -0.018}, {"member": "C", "note": "In TASK and LAK it has a moment. ", "HSE06": -0.029, "r²SCAN": -0.024, "TASK": -0.064, "LAK": -0.04}, {"member": "Mg", "HSE06": -0.091, "r²SCAN": -0.07, "TASK": -0.066, "LAK": -0.079}, {"member": "Si", "HSE06": -0.023, "r²SCAN": -0.013, "TASK": -0.042, "LAK": -0.024}, {"member": "Zn", "HSE06": -0.097, "r²SCAN": -0.08, "TASK": -0.088, "LAK": -0.096}, {"member": "Cd", "note": "In HSE06, r²SCAN, TASK and LAK it mixes so much with the band that its mass is rough.", "HSE06": -0.178, "r²SCAN": -0.163, "TASK": -0.176, "LAK": -0.19}], "agreement": {"margin": 0.01, "all methods": {"on_each_member's_sign": {"agree": 5, "disagree": 0, "too_close_to_tell": 1}, "on_each_pair's_order": {"agree": 10, "disagree": 2, "too_close_to_tell": 3}}, "r²SCAN against HSE06": {"on_each_member's_sign": {"agree": 5, "disagree": 0, "too_close_to_tell": 1}, "on_each_pair's_order": {"agree": 11, "disagree": 1, "too_close_to_tell": 3}, "mean_difference": 0.0177, "mean_absolute_difference_as_percent_of_the_mean_size": 23.0, "mean_absolute_difference_in_changes_between_members_as_percent_of_their_mean_size": 19.5}, "TASK against HSE06": {"on_each_member's_sign": {"agree": 6, "disagree": 0}, "on_each_pair's_order": {"agree": 10, "disagree": 2, "too_close_to_tell": 3}, "mean_difference": 0.00217, "mean_absolute_difference_as_percent_of_the_mean_size": 26.2, "mean_absolute_difference_in_changes_between_members_as_percent_of_their_mean_size": 45.7}, "LAK against HSE06": {"on_each_member's_sign": {"agree": 6, "disagree": 0}, "on_each_pair's_order": {"agree": 11, "disagree": 1, "too_close_to_tell": 3}, "mean_difference": 0.00233, "mean_absolute_difference_as_percent_of_the_mean_size": 13.4, "mean_absolute_difference_in_changes_between_members_as_percent_of_their_mean_size": 24.9}}}, {"quantity": "the Fermi level's depth into the valence band, in eV", "methods_and_checks": ["Plane-wave PAW calculations in VASP 6.6.1 (our patched build) of ordered supercells with the undoped lattice, on r²SCAN's structures (with rVV10 in a layered host), with no spin–orbit coupling. Our own script unfolds their bands onto the host's. The rise of the absorption edge, or of the Fermi level over the valence edge, missed our check: for 10 donors in oxides and GaN, HSE06's was always above the measured one, by a median of 0.24 eV, or 82%, and the meta-GGAs' by 0.23 to 0.29 eV. It had the right order in 39 of the 41 pairs of one lab's samples that differ by over 0.05 eV. Between two shapes of cell, for 120 donors and acceptors in r²SCAN, the dopant's effect on the Fermi level differed by a median of 0.006 eV (2% of its depth), and for one in ten by over 0.04 eV (9%). Its effect on the mass differed by under 4% of the mass for nine in ten."], "members": [{"member": "Be", "HSE06": 0.298, "r²SCAN": 0.286, "TASK": 0.294, "LAK": 0.285}, {"member": "Mg", "HSE06": 0.257, "r²SCAN": 0.247, "TASK": 0.252, "LAK": 0.245}, {"member": "Zn", "HSE06": 0.271, "r²SCAN": 0.262, "TASK": 0.267, "LAK": 0.257}, {"member": "Cd", "note": "In HSE06, r²SCAN, TASK and LAK it mixes so much with the band that its mass is rough.", "HSE06": 0.245, "r²SCAN": 0.236, "TASK": 0.238, "LAK": 0.23}], "agreement": {"margin": 0.03, "all methods": {"on_each_member's_sign": {"agree": 4, "disagree": 0}, "on_each_pair's_order": {"agree": 2, "disagree": 0, "too_close_to_tell": 4}}, "r²SCAN against HSE06": {"on_each_member's_sign": {"agree": 4, "disagree": 0}, "on_each_pair's_order": {"agree": 2, "disagree": 0, "too_close_to_tell": 4}, "mean_difference": -0.01, "mean_absolute_difference_as_percent_of_the_mean_size": 3.7, "mean_absolute_difference_in_changes_between_members_as_percent_of_their_mean_size": null}, "TASK against HSE06": {"on_each_member's_sign": {"agree": 4, "disagree": 0}, "on_each_pair's_order": {"agree": 2, "disagree": 0, "too_close_to_tell": 4}, "mean_difference": -0.005, "mean_absolute_difference_as_percent_of_the_mean_size": 1.9, "mean_absolute_difference_in_changes_between_members_as_percent_of_their_mean_size": null}, "LAK against HSE06": {"on_each_member's_sign": {"agree": 4, "disagree": 0}, "on_each_pair's_order": {"agree": 2, "disagree": 0, "too_close_to_tell": 4}, "mean_difference": -0.0135, "mean_absolute_difference_as_percent_of_the_mean_size": 5.0, "mean_absolute_difference_in_changes_between_members_as_percent_of_their_mean_size": null}}}, {"quantity": "the holes' optical mass, in free electron masses", "methods_and_checks": ["Plane-wave PAW calculations in VASP 6.6.1 (our patched build) of ordered supercells with the undoped lattice, on r²SCAN's structures (with rVV10 in a layered host), with no spin–orbit coupling. Our own script unfolds their bands onto the host's. The masses missed our check against measured plasma energies: for 10 pairs of host and dopant, HSE06's median error was 32%, and the meta-GGAs' 19 to 34%. In HSE06, Mo in In₂O₃ got no mass, and counts as a miss. P in Ge was within 1%, Sn in In₂O₃ about 10% too light, C in GaAs 45% too heavy, and Nb in SrTiO₃ 65% too light. Two labs' masses for Al in ZnO themselves differ by a factor of 1.8. Between two shapes of cell, for 120 donors and acceptors in r²SCAN, the dopant's effect on the Fermi level differed by a median of 0.006 eV (2% of its depth), and for one in ten by over 0.04 eV (9%). Its effect on the mass differed by under 4% of the mass for nine in ten."], "members": [{"member": "Be", "HSE06": 0.482, "r²SCAN": 0.502, "TASK": 0.494, "LAK": 0.516}, {"member": "Mg", "HSE06": 0.519, "r²SCAN": 0.546, "TASK": 0.542, "LAK": 0.562}, {"member": "Zn", "HSE06": 0.481, "r²SCAN": 0.502, "TASK": 0.496, "LAK": 0.519}, {"member": "Cd", "note": "In HSE06, r²SCAN, TASK and LAK it mixes so much with the band that its mass is rough.", "HSE06": 0.505, "r²SCAN": 0.53, "TASK": 0.524, "LAK": 0.549}], "agreement": {"margin": 0.04, "all methods": {"on_each_member's_sign": {"agree": 4, "disagree": 0}, "on_each_pair's_order": {"agree": 0, "disagree": 0, "too_close_to_tell": 6}}, "r²SCAN against HSE06": {"on_each_member's_sign": {"agree": 4, "disagree": 0}, "on_each_pair's_order": {"agree": 0, "disagree": 0, "too_close_to_tell": 6}, "mean_difference": 0.0233, "mean_absolute_difference_as_percent_of_the_mean_size": 4.7, "mean_absolute_difference_in_changes_between_members_as_percent_of_their_mean_size": null}, "TASK against HSE06": {"on_each_member's_sign": {"agree": 4, "disagree": 0}, "on_each_pair's_order": {"agree": 0, "disagree": 0, "too_close_to_tell": 6}, "mean_difference": 0.0173, "mean_absolute_difference_as_percent_of_the_mean_size": 3.5, "mean_absolute_difference_in_changes_between_members_as_percent_of_their_mean_size": null}, "LAK against HSE06": {"on_each_member's_sign": {"agree": 4, "disagree": 0}, "on_each_pair's_order": {"agree": 0, "disagree": 0, "too_close_to_tell": 6}, "mean_difference": 0.0398, "mean_absolute_difference_as_percent_of_the_mean_size": 8.0, "mean_absolute_difference_in_changes_between_members_as_percent_of_their_mean_size": null}}}, {"quantity": "the holes' optical mass over that of the undoped host's rigid bands with as many, less one, in %", "methods_and_checks": ["Plane-wave PAW calculations in VASP 6.6.1 (our patched build) of ordered supercells with the undoped lattice, on r²SCAN's structures (with rVV10 in a layered host), with no spin–orbit coupling. Our own script unfolds their bands onto the host's. Between two shapes of cell, for 120 donors and acceptors in r²SCAN, the dopant's effect on the Fermi level differed by a median of 0.006 eV (2% of its depth), and for one in ten by over 0.04 eV (9%). Its effect on the mass differed by under 4% of the mass for nine in ten."], "members": [{"member": "Be", "HSE06": -2.0, "r²SCAN": -1.0, "TASK": -1.0, "LAK": -1.0}, {"member": "Mg", "HSE06": 6.0, "r²SCAN": 8.0, "TASK": 9.0, "LAK": 8.0}, {"member": "Zn", "HSE06": -2.0, "r²SCAN": -1.0, "TASK": -1.0, "LAK": -1.0}, {"member": "Cd", "note": "In HSE06, r²SCAN, TASK and LAK it mixes so much with the band that its mass is rough.", "HSE06": 3.0, "r²SCAN": 5.0, "TASK": 5.0, "LAK": 5.0}], "agreement": {"margin": 8.0, "all methods": {"on_each_member's_sign": {"agree": 0, "disagree": 0, "too_close_to_tell": 4}, "on_each_pair's_order": {"agree": 0, "disagree": 0, "too_close_to_tell": 6}}, "r²SCAN against HSE06": {"on_each_member's_sign": {"agree": 0, "disagree": 0, "too_close_to_tell": 4}, "on_each_pair's_order": {"agree": 0, "disagree": 0, "too_close_to_tell": 6}, "mean_difference": 1.5, "mean_absolute_difference_as_percent_of_the_mean_size": null, "mean_absolute_difference_in_changes_between_members_as_percent_of_their_mean_size": null}, "TASK against HSE06": {"on_each_member's_sign": {"agree": 0, "disagree": 0, "too_close_to_tell": 4}, "on_each_pair's_order": {"agree": 0, "disagree": 0, "too_close_to_tell": 6}, "mean_difference": 1.75, "mean_absolute_difference_as_percent_of_the_mean_size": null, "mean_absolute_difference_in_changes_between_members_as_percent_of_their_mean_size": null}, "LAK against HSE06": {"on_each_member's_sign": {"agree": 0, "disagree": 0, "too_close_to_tell": 4}, "on_each_pair's_order": {"agree": 0, "disagree": 0, "too_close_to_tell": 6}, "mean_difference": 1.5, "mean_absolute_difference_as_percent_of_the_mean_size": null, "mean_absolute_difference_in_changes_between_members_as_percent_of_their_mean_size": null}}}, {"quantity": "the lattice's mean linear strain over the dopants' density, in Å³", "methods_and_checks": [{"for": ["Be", "C", "Mg", "Zn", "Cd"], "about": "r²SCAN in VASP 6.6.1 (our patched build): the stress of an ordered supercell, relaxed at the undoped lattice, over the host's stiffness. Against measured lattices, for 17 dopants in Si, Ge, diamond, GaAs, GaSb and two oxides, the median error in the strain over the dopants' density was 0.25 Å³, or 9%, with every sign right, which passed our check. In those oxides, Nb's in SrTiO₃ was 1% too large, and Sn's in In₂O₃ 37% too small. It has no layered host."}, {"for": ["Si"], "about": "r²SCAN in VASP 6.6.1 (our patched build): the stress of an ordered supercell, relaxed at the undoped lattice, over the host's stiffness. Against measured lattices, for 17 dopants in Si, Ge, diamond, GaAs, GaSb and two oxides, the median error in the strain over the dopants' density was 0.25 Å³, or 9%, with every sign right, which passed our check. In those oxides, Nb's in SrTiO₃ was 1% too large, and Sn's in In₂O₃ 37% too small. It has no layered host. "}], "members": [{"member": "Be", "r²SCAN": -3.97}, {"member": "C", "note": "In TASK and LAK it has a moment. ", "r²SCAN": -6.38}, {"member": "Mg", "r²SCAN": 2.29}, {"member": "Si", "r²SCAN": -0.43}, {"member": "Zn", "r²SCAN": -0.41}, {"member": "Cd", "note": "In HSE06, r²SCAN, TASK and LAK it mixes so much with the band that its mass is rough.", "r²SCAN": 2.99}]}, {"quantity": "the scattering potential for holes, in eV Å³", "methods_and_checks": ["Plane-wave PAW calculations in VASP 6.6.1 (our patched build) of ordered supercells with the undoped lattice, on r²SCAN's structures (with rVV10 in a layered host), with no spin–orbit coupling. Our own script unfolds their bands onto the host's. The array folds host states near the valence edge onto each other, and the dopant's self-consistent potential mixes them. The scattering potential is the root-mean-square matrix element between those that first become nearly level, about 0.23 eV from the edge and 0.78 Å⁻¹ apart, times the cell's volume. Where a second band is nearly level at the same wavevector, the mean includes the element with it too, which may be zero by symmetry. In the Born approximation the rate of scattering between them goes as its square. It isn't a mobility, and says nothing of scattering between other states. It's left out where the dopant mixes them strongly with further levels. It hasn't been checked against measurements."], "members": [{"member": "Be", "HSE06": 31.0, "r²SCAN": 30.0, "TASK": 36.0, "LAK": 33.0}, {"member": "Mg", "HSE06": 68.0, "r²SCAN": 66.0, "TASK": 68.0, "LAK": 69.0}, {"member": "Zn", "HSE06": 80.0, "r²SCAN": 78.0, "TASK": 86.0, "LAK": 85.0}, {"member": "Cd", "note": "In HSE06, r²SCAN, TASK and LAK it mixes so much with the band that its mass is rough.", "HSE06": 110.0, "r²SCAN": 110.0, "TASK": 120.0, "LAK": 120.0}], "agreement": {"margin": 10.0, "all methods": {"on_each_member's_sign": {"agree": 4, "disagree": 0}, "on_each_pair's_order": {"agree": 6, "disagree": 0}}, "r²SCAN against HSE06": {"on_each_member's_sign": {"agree": 4, "disagree": 0}, "on_each_pair's_order": {"agree": 6, "disagree": 0}, "mean_difference": -1.25, "mean_absolute_difference_as_percent_of_the_mean_size": 1.7, "mean_absolute_difference_in_changes_between_members_as_percent_of_their_mean_size": 2.8}, "TASK against HSE06": {"on_each_member's_sign": {"agree": 4, "disagree": 0}, "on_each_pair's_order": {"agree": 6, "disagree": 0}, "mean_difference": 5.25, "mean_absolute_difference_as_percent_of_the_mean_size": 7.3, "mean_absolute_difference_in_changes_between_members_as_percent_of_their_mean_size": 12.4}, "LAK against HSE06": {"on_each_member's_sign": {"agree": 4, "disagree": 0}, "on_each_pair's_order": {"agree": 6, "disagree": 0}, "mean_difference": 4.5, "mean_absolute_difference_as_percent_of_the_mean_size": 6.2, "mean_absolute_difference_in_changes_between_members_as_percent_of_their_mean_size": 12.0}}}]}